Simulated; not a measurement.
{"fragment": "AlH2(N(CH3)3)", "formula": "AlC3H11N", "face": "Cu(111)", "about": "Part of a network of reactions for the thermal atomic layer deposition of Cu on itself. The slab was cut from the crystal at rev-vdW-DF2's lattice (a = 3.608 Å), and is 6.2 Å thick, with its lowest 50% of atoms held. In rev-vdW-DF2's tests of this slab with Cl, CO and an adatom, a finer k-mesh than the energies' moved an energy of adsorption by up to 0.02 eV (1.4%), a wider cell (where the site was the same) by 0.03 eV (2.2%), and more held layers by 0.04 eV (3.0%), where the percentages are of those energies' mean size.", "method": "Plane-wave PAW DFT. rev-vdW-DF2 made the structures and vibrations, from starts that learned potentials proposed, and r²SCAN+rVV10, optB88-vdW and RPBE are single points on those structures. optB88-vdW is close kin to rev-vdW-DF2, so their agreement shows little, and RPBE has no dispersion, so it binds large fragments too weakly. A star marks what is adsorbed. Each fragment is alone in its cell on a clean face, where a film that grows is crowded and rough. Energies are electronic, with no zero-point energy unless they say so. The slab is Cu64, with its lowest 32 atoms held, in a cell of 0.90 nm² by 25 Å, with a dipole correction. Its k-mesh is 2×2 shifted for structures and 4×4 shifted for energies, which are extrapolated from a Gaussian smearing of 0.2 eV. Each energy had a search for lower electronic states. rev-vdW-DF2's also tested for a magnet, and the other methods have spin only where it found one. Free molecules and solids were relaxed in rev-vdW-DF2 too, in cells and meshes of their own, and each method has one cutoff for them and the slab. Atoms count as bonded within 1.22 times the sum of their covalent radii plus 0.1 Å, and hollows of different stacking aren't told apart. Wavenumbers are with the slab held still, so by the reduced mass the stretch of a bond to one of its atoms is too low, by up to about half where that atom is much the lighter.", "search": "The learned potential PET-MAD relaxed 112 starts, which were made by docking it at random sites. It then tried 96 changes to the lowest. Another learned potential relaxed 144 more starts. DFT relaxed 5 of the proposed structures.", "known_errors": ["Against 9 binding energies of H, O and small molecules on Ru, Rh and Ir, derived from measurements, the mean absolute error was 0.33 eV (29% of the mean size) in rev-vdW-DF2, 0.49 (43%) in r²SCAN+rVV10, 0.33 (29%) in optB88-vdW and 0.29 (25%) in RPBE. In rev-vdW-DF2, all of them were too strong. RPBE's error is mostly that of NH₃ and two alkanes, which it binds too weakly or not at all. In rev-vdW-DF2, 7 differences between them of over 0.2 eV (0.61 on average) were 25% off, and 100% had the right sign. So rev-vdW-DF2 missed our pass mark (0.2 eV and 25%, with differences under 50% off and 85% right in sign). Trends between faces are barely tested. No measured case had a halogen, a precursor or a large ligand, or was on Mo or a compound.", "In all 26 whole reactions that were checked against tabulated enthalpies (of metal halides, carbonyls and RuO₄), all four methods put the way from the gaseous precursor to the film too far uphill, by a mean 1.6 to 1.9 eV a molecule (47% to 57% of the mean size). Their spread doesn't show this error, and how it's shared among the steps is unknown.", "A random 75 early fragments were searched again, about three times as hard and from another seed. In rev-vdW-DF2 that found a state over 0.1 eV lower (3% of a mean formation energy) in 6 of them, by at most 0.8 eV. The larger ones among them had had about 50 to 65 starts on PET-MAD, where later ones have 112."], "first_starts_that_became_something_else_on_PET-MAD": {"AlH(N(CH3)3)* + H*": 15}, "formation_energy_eV": {"reaction": "Al(solid) + 3 CH4(g) + NH3(g) → AlH2(N(CH3)3)* + 2 H2(g)", "rev-vdW-DF2": 1.13, "r²SCAN+rVV10": 1.13, "optB88-vdW": 0.94, "RPBE": 2.79, "range": "1.85 eV, 124% of their mean size (0.19 eV without RPBE)", "signs": "agree"}, "in_rev-vdW-DF2": {"bonded": "Al to 3 Cu; H to 1 Cu", "bonds_to_the_slab_Å": {"Al1–Cu(s)": [2.47, 2.48, 2.58], "H16–Cu(s)": [1.67]}, "own_bonds_Å": {"Al1–N6": 2.09, "C2–N6": 1.49, "N6–C7": 1.49, "N6–C11": 1.48, "Al1–H15": 1.61, "Al1–H16": 1.76}, "bader_charge_e": 0.66, "bader_charges_e": {"Al1": 1.98, "C2": 0.29, "N6": -1.12, "C7": 0.27, "C11": 0.27}, "work_function_eV": {"clean": 5.02, "with_it": 3.32}, "d_band_centre_of_the_bonded_atoms_when_clean_eV": -2.44, "largest_move_of_a_slab_atom_Å": 0.15, "wavenumbers_cm-1": "39 45 60 94 118 158 221 238 253 291 299 330 384 411 421 494 519 653 803 977 981 1032 1079 1081 1110 1210 1221 1228 1259 1384 1388 1420 1424 1427 1435 1447 1451 1462 1785 2909 2920 2930 2980 2999 3012 3024 3027 3053", "poses_and_their_eV_above_it_on_the_structures_mesh": [["Al to 3 Cu; H to 1 Cu", 0.0], ["Al to 3 Cu; H to 1 Cu (×2)", 0.08]], "structure_Å": "Al1 0.00 0.00 2.05; C2 -0.77 -0.63 4.76; H3 0.09 0.01 5.01; H4 -0.41 -1.64 4.55; H5 -1.48 -0.65 5.60; N6 -1.45 -0.09 3.55; C7 -1.91 1.29 3.81; H8 -2.59 1.31 4.68; H9 -1.04 1.94 4.01; H10 -2.44 1.67 2.92; C11 -2.62 -0.95 3.24; H12 -3.31 -0.97 4.11; H13 -3.15 -0.56 2.37; H14 -2.28 -1.97 3.01; H15 1.14 0.59 3.02; H16 0.15 -1.74 1.80; Cu(s) 1.34 0.72 -0.03; Cu(s) 0.07 -1.57 0.14; Cu(s) -1.21 0.71 0.01"}, "doubts": ["Some of these results are doubtful; see the notes after them."], "notes_on_the_results": {"doubts": ["In DFT 1 of its 5 starts didn't stay whole, and the lowest of those became Al(N(CH3)3)* + 2 H*, so this minimum may be a high and short-lived one, whose energy is no guide to how strongly the face binds it."]}, "run_times": ["a search for a fragment's poses with the learned potential PET-MAD (80 atoms): 705 s on 16 vCPUs (Intel Xeon).", "relaxations with a learned potential, and not DFT (80 atoms): 32 s on one shared H100.", "rev-vdW-DF2 relaxation of a slab, 6 runs (64 to 80 atoms): 33 to 594 s each on 16 vCPUs (AMD EPYC, Intel Xeon).", "rev-vdW-DF2 single point on a slab, with a search for lower electronic states, 3 runs (64 to 80 atoms): 22 to 644 s each on 16 vCPUs (AMD EPYC).", "r²SCAN+rVV10 single point on a slab, with a search for lower electronic states, 2 runs (64 to 80 atoms): 210 to 319 s each on 16 vCPUs (AMD EPYC, Intel Xeon).", "optB88-vdW single point on a slab, with a search for lower electronic states, 2 runs (64 to 80 atoms): 62 to 73 s each on 16 vCPUs (AMD EPYC, Intel Xeon).", "RPBE single point on a slab, with a search for lower electronic states, 2 runs (64 to 80 atoms): 50 to 52 s each on 16 vCPUs (AMD EPYC).", "rev-vdW-DF2 force constants of an adsorbate by finite differences in the DFT code, 3 runs (80 atoms): 490 to 954 s each on 16 vCPUs (AMD EPYC, Intel Xeon)."]}